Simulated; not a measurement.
{"formula": "Y2MgCo9", "space_group": "R3m", "property": "Bader charges", "method": {"name": "r²SCAN, with Bader's analysis of the density", "program": "our DFT code", "known_error": "In our tests on over 100 crystals, our DFT code's and VASP's mean charges of an element differed by 0.01 e in the median, and by about 0.3 e at most, in perchlorates, where our DFT code's match a calculation with all the electrons."}, "notes": ["Sites are numbered by element in the order of the structure's list, and are given only where an element's atoms differ by 0.05 e or more.", "A Bader charge is not an oxidation state: in a salt it's usually smaller, and in an alloy it also counts how the atoms share the space.", "Our own script averages the atoms' charges, and gives any maximum of the density on a bond between two like atoms of a non-metal or metalloid to those atoms.", "Electrons between the atoms, as in an electride, count as an atom's unless the density has a maximum there.", "The remaining notes are on the crystal's structure and ground state.", "r²SCAN puts the magnetic metals Cr, Fe and Co too low in energy beside many of their compounds, so one that has been made can seem unstable, most of all where that element is among its competing phases.", "r²SCAN can give a metal moments that are too large, or that the real one lacks, and can choose the wrong order."], "structure": {"cell": {"a": 4.982, "c": 23.622}, "sites": [["Y", "3a", 0, 0, 0], ["Y", "3a", 0, 0, 0.148], ["Mg", "3a", 0, 0, 0.287], ["Co", "3a", 0, 0, 0.4759], ["Co", "3a", 0, 0, 0.6455], ["Co", "3a", 0, 0, 0.813], ["Co", "9b", 0.1653, 0.8347, 0.5606], ["Co", "9b", 0.1674, 0.8326, 0.3959]], "relaxed_in": "r²SCAN", "starting_structure": "a guess, made by putting other elements into another crystal's structure, and relaxing or resizing it with learned potentials"}, "values": {"mean_charges_e": {"Y": 1.59, "Mg": 1.54, "Co": -0.52}, "charges_of_unlike_sites_e": {"Y1": 1.51, "Y2": 1.66, "Co1": -0.33, "Co2": -0.74, "Co3": -0.34, "Co4": -0.58, "Co5": -0.52}, "mean_basin_volumes_Å3": {"Y": 14.3, "Mg": 5.9, "Co": 15.0}}, "ground_state": {"method": "r²SCAN", "program": "our DFT code", "energy_above_hull_meV_per_atom": 19, "magnetic_order": "ferromagnetic"}, "run_times": {"this_property": ["Our DFT code, r²SCAN single point with Bader charges (12 atoms, 500 k-points, spin-polarised): 57 s on 16 vCPUs (AMD EPYC)."]}}